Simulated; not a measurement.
{"conductor": "Mo (bcc)", "boundary": "Σ11 (332)[1-10] symmetric tilt boundary", "disorientation_deg": 50.5, "guest": "Ag", "series": ["The resistance that guests add to the Σ11 (332)[1-10] symmetric tilt boundary of Mo (bcc)", "The resistance that Ag adds to conductors' grain boundaries"], "method": "Landauer transmission at zero bias between two semi-infinite perfect crystals, from plane-wave PAW DFT in our DFT code, in r²SCAN, PBEsol and LAK (the meta-GGA of Lebeda, Aschebrock and Kümmel), all on one structure. The junction's potential comes from a slab of 72 atoms, with about 15 Å or more of each crystal, k-points that span 38 Å or more, a Gaussian smearing of 0.1 eV and no search for lower electronic states. Each crystal's potential comes from a bulk run of its own. The plane waves fade out smoothly around 450 eV in r²SCAN, 330 eV in PBEsol and 570 eV in LAK. The conductance per area, G, is averaged over the electrons' energies at 300 K, with the atoms at rest, and is summed over 1,387 inequivalent k-points in r²SCAN, which the program refined. With G₁ and G₂ the perfect crystals' ballistic conductances, the specific resistance is 1/G − (1/G₁ + 1/G₂)/2, a formula that takes the arriving electrons' directions to be randomised. 1 fΩ m² is 10⁻¹⁵ Ω m². Those sizes and methods are of the cell with 4.3 guests per nm². The clean boundary has the same cutoffs, in its own repeat.", "structure_found_by": "The clean boundary is flat, ordered and at 0 K. 5,443 trials on interatomic potentials, ranked by the learned potential PET-MAD, proposed its forms. r²SCAN relaxed the best in a periodic bicrystal, whose boundaries are about 13 Å apart, and this is the lowest that ended soundly, or the simplest that ties with it. It was then set between two perfect crystals at r²SCAN's lattice, which were held at the offset of that bicrystal's grains, and r²SCAN relaxed the 19 Å between them again, in a slab with about 7 Å or more of each. At 1.07 guests per nm², a learned potential proposed the guest's sites, r²SCAN relaxed 6 of them, and the lowest sound one was taken. Each denser cell starts from that site in a smaller repeat, with no new search, so it needn't be the lowest form at its coverage, and whether it would form wasn't calculated. Every cell was relaxed as a bicrystal with guests at one of its two boundaries, whose grains could part and slide, and then between perfect crystals as the clean one was. The guests are an ordered array, and not a random one. The dilute guest had no moment over 0.1 μB, so no cell has spin.", "tests": "On 15 ordered grain boundaries in 11 conductors, 25 Å of each crystal in the slab changed the resistance by at most 0.5%. Relaxing a region about 10 Å thicker around each of those boundaries changed its resistance by at most 2%. As a second code, SIESTA with TBtrans repeated 200 of our smaller ordered boundaries in PBEsol, on the same structures and by the same formula. Of those, 95 had a guest, and 183 were drawn at random. It gave no result on 2 more. Our DFT code's whole resistance differed from SIESTA's by a median 1.3%, and by at most 20%. In seven null tests, in which the guest was the host's own atom in a shaken supercell, the resistance came within 1.5% of the clean boundary's, and our margin for a real change is twice that. Without the refined run, what the guests add in the main method moved by a median 0.2% of the clean boundary's resistance, and by at most 3%, in 51 cells of 19 cases. A null test at copper's coherent twin was then 3.6% off, so without that run the margin is 7% at a boundary that reflects under a tenth.", "lab_check": "We found no usable measurement of what a known amount of an impurity adds to a boundary's resistance. On elemental metals' clean boundaries this method missed its lab check, as in earlier studies, since real polycrystals resisted up to several times as much.", "the_dilute_site": {"about": "In r²SCAN, PBEsol and RPBE, on r²SCAN's structures, scaled to each method's lattice, at a fixed length and at 0 K. A negative energy favours the boundary over the guest's lowest site in the bulk. In 20 tests, twice the area moved such an energy by about 0.04 eV on average (3 to 6% of the mean size), and by 0.2 eV at most. The lab check above isn't of these energies.", "sort": "in place of Mo", "distance_from_the_boundary's_plane_A": 0.65, "segregation_energy_eV": {"r²SCAN": -1.02, "PBEsol": -0.91, "RPBE": -0.86}}, "by_coverage": [{"guests_per_nm2": 1.07, "guests'_spacing_along_their_rows_and_between_those_A": [10.3, 9.0], "doubts": ["Some of these results are doubtful; see the notes after them."], "results": {"r²SCAN": {"specific_resistance_fOhm_m2": 0.86, "conductance_per_fOhm_m2": 0.5917, "perfect_crystal's_ballistic_conductance_per_fOhm_m2": 1.2, "percent_of_channels_reflected": 50.9, "program's_estimate_of_the_k_sum's_error_in_the_conductance_percent": 0.8}, "PBEsol": {"specific_resistance_fOhm_m2": 0.829, "conductance_per_fOhm_m2": 0.6134, "perfect_crystal's_ballistic_conductance_per_fOhm_m2": 1.25, "percent_of_channels_reflected": 50.8, "program's_estimate_of_the_k_sum's_error_in_the_conductance_percent": 0.9}, "LAK": {"specific_resistance_fOhm_m2": 0.899, "conductance_per_fOhm_m2": 0.5672, "perfect_crystal's_ballistic_conductance_per_fOhm_m2": 1.16, "percent_of_channels_reflected": 51.0, "program's_estimate_of_the_k_sum's_error_in_the_conductance_percent": 0.8}}, "clean_boundary's_specific_resistance_fOhm_m2": {"r²SCAN": 0.914, "PBEsol": 0.885, "LAK": 0.957}, "added_resistance_fOhm_m2": {"r²SCAN": -0.055, "PBEsol": -0.057, "LAK": -0.058}, "added_as_percent_of_the_clean": {"r²SCAN": -6, "PBEsol": -6, "LAK": -6}, "agreement": "All 3 methods with a value have it lower the resistance, by 6%.", "in_r²SCAN": {"guest's_neighbours_within_1.25_times_its_shortest_bonds_A": {"Mo": [2.6, 2.62, 2.74, 2.77, 2.77, 2.83, 2.96, 2.96, 2.96, 2.96, 2.98, 3.07]}, "widening_over_the_clean_boundary_A": 0.01, "grains'_slide_from_the_start_A": 0.1, "largest_change_in_a_distance_under_3.5_A_from_the_start_A": 0.09, "guest's_Bader_charge_e": -0.8}, "notes_on_the_results": {"doubts": ["In r²SCAN and PBEsol and LAK this cell or the clean one lacks the second, refined self-consistent run, so their difference is less sure.", "In the transmission's longer slab r²SCAN leaves a force of 0.13 eV/Å on a relaxed atom."]}}, {"guests_per_nm2": 4.3, "guests'_spacing_along_their_rows_and_between_those_A": [4.5, 5.2], "doubts": ["Some of these results are doubtful; see the notes after them."], "results": {"r²SCAN": {"specific_resistance_fOhm_m2": 1.2, "conductance_per_fOhm_m2": 0.4931, "perfect_crystal's_ballistic_conductance_per_fOhm_m2": 1.2, "percent_of_channels_reflected": 59.1, "program's_estimate_of_the_k_sum's_error_in_the_conductance_percent": 0.8}, "PBEsol": {"specific_resistance_fOhm_m2": 1.14, "conductance_per_fOhm_m2": 0.5148, "perfect_crystal's_ballistic_conductance_per_fOhm_m2": 1.25, "percent_of_channels_reflected": 58.7, "program's_estimate_of_the_k_sum's_error_in_the_conductance_percent": 0.8}, "LAK": {"specific_resistance_fOhm_m2": 1.28, "conductance_per_fOhm_m2": 0.4667, "perfect_crystal's_ballistic_conductance_per_fOhm_m2": 1.16, "percent_of_channels_reflected": 59.6, "program's_estimate_of_the_k_sum's_error_in_the_conductance_percent": 0.8}}, "clean_boundary's_specific_resistance_fOhm_m2": {"r²SCAN": 0.914, "PBEsol": 0.885, "LAK": 0.957}, "added_resistance_fOhm_m2": {"r²SCAN": 0.283, "PBEsol": 0.255, "LAK": 0.32}, "added_as_percent_of_the_clean": {"r²SCAN": 31, "PBEsol": 29, "LAK": 33}, "agreement": "All 3 methods with a value have it raise the resistance, by 29% to 33%.", "in_r²SCAN": {"guest's_neighbours_within_1.25_times_its_shortest_bonds_A": {"Mo": [2.62, 2.62, 2.79, 2.79, 2.85, 2.85, 2.99, 2.99, 2.99, 3.0, 3.05, 3.06]}, "widening_over_the_clean_boundary_A": 0.07, "grains'_slide_from_the_start_A": 0.24, "largest_change_in_a_distance_under_3.5_A_from_the_start_A": 0.49, "guest's_Bader_charge_e": -0.74}, "notes_on_the_results": {"doubts": ["In r²SCAN and PBEsol and LAK this cell or the clean one lacks the second, refined self-consistent run, so their difference is less sure.", "In the transmission's longer slab r²SCAN leaves a force of 0.13 eV/Å on a relaxed atom."]}}], "the_boundary": {"about": "In r²SCAN, for the clean boundary in the periodic bicrystal. A bond joins atoms within 3.8 Å. An atom is disturbed if its neighbours lie, as a root mean square, over a tenth of the shortest bond from their places in either grain.", "lattice_constants_A": [3.151, 3.151, 3.151], "energy_J_m2": 1.934, "excess_volume_A3_per_A2": 0.22, "repeat's_area_A2": 23.3, "the_boundary's_plane_is": "a glide plane", "disturbed_atoms_per_nm2": 25.8, "net_bonds_missing_per_nm2": 0.0, "shortest_distances_A": {"bicrystal": {"Mo–Mo": 2.53}, "bulk": {"Mo–Mo": 2.73}}}, "structure_at_4.3_guests_per_nm2": {"guest's_place_among_the_atoms_between_counted_from_0": 12, "repeat_in_the_plane_A": [[4.4559, 0.0, 0.0], [0.0, 5.225, 0.0]], "lower_crystal": {"fills_the_heights_below_A": 3.469, "vectors_A": [[-4.4559, 0.0, 0.0], [0.0, -5.225, 0.0], [2.2279, -1.425, 0.6717]], "atoms_A": [["Mo", 2.216, 3.882, 6.491]]}, "atoms_between_A": [["Mo", 2.216, 4.351, 3.806], ["Mo", 4.445, 2.936, 4.482], ["Mo", 2.217, 1.507, 5.154], ["Mo", 4.445, 0.084, 5.821], ["Mo", 2.217, 3.884, 6.499], ["Mo", 4.445, 2.47, 7.149], ["Mo", 2.217, 1.024, 7.857], ["Mo", 4.445, 4.848, 8.494], ["Mo", 2.218, 3.399, 9.178], ["Mo", 4.446, 1.986, 9.773], ["Mo", 2.218, 0.535, 10.614], ["Mo", 4.446, 4.29, 11.047], ["Ag", 4.449, 1.531, 12.352], ["Mo", 2.221, 3.307, 12.35], ["Mo", -0.004, 4.292, 13.662], ["Mo", 2.223, 0.536, 14.085], ["Mo", -0.004, 1.986, 14.931], ["Mo", 2.224, 3.397, 15.524], ["Mo", -0.004, 4.851, 16.207], ["Mo", 2.224, 1.023, 16.847], ["Mo", -0.004, 2.472, 17.552], ["Mo", 2.224, 3.885, 18.205], ["Mo", -0.004, 0.09, 18.885], ["Mo", 2.224, 1.516, 19.548], ["Mo", -0.003, 2.94, 20.232], ["Mo", 2.225, 4.361, 20.901], ["Mo", -0.003, 0.565, 21.561], ["Mo", 2.225, 1.978, 22.238]], "upper_crystal": {"fills_the_heights_above_A": 22.577, "vectors_A": [[4.4559, 0.0, 0.0], [0.0, 5.225, 0.0], [-2.2279, 1.425, 0.6717]], "atoms_A": [["Mo", 2.225, 1.508, 19.554]]}}, "run_times": ["r²SCAN relaxation between two leads, in our DFT code, 2 runs (48 atoms): 47 to 92 s each on 16 vCPUs (AMD EPYC).", "r²SCAN relaxation of a bicrystal and its third vector, in our DFT code, 2 runs (152 atoms): 144 to 1,234 s each on 32 vCPUs (AMD EPYC 9755, Intel Xeon).", "r²SCAN relaxation between two leads, in our DFT code (192 atoms): 363 s on 32 vCPUs (AMD EPYC).", "r²SCAN transmission in our DFT code (288 atoms): 14,638 s on 32 vCPUs (AMD EPYC).", "PBEsol transmission in our DFT code (288 atoms): 6,773 s on 32 vCPUs (AMD EPYC).", "LAK transmission in our DFT code, in which at least one calculation stopped for want of memory (288 atoms): 716 s on 32 vCPUs (AMD EPYC).", "LAK transmission in our DFT code (288 atoms): 644 s on one H100.", "r²SCAN transmission in our DFT code, 2 runs (72 atoms): 1,141 to 2,301 s each on 16 vCPUs (Intel Xeon, Intel Xeon 6975P-C).", "PBEsol transmission in our DFT code, 2 runs (72 atoms): 1,001 to 1,161 s each on 16 vCPUs (AMD EPYC, Intel Xeon 6975P-C).", "LAK transmission in our DFT code, 2 runs (72 atoms): 717 to 2,603 s each on 16 vCPUs (AMD EPYC, Intel Xeon).", "r²SCAN relaxation of a bicrystal and its third vector, in our DFT code, 2 runs (38 atoms): 36 to 81 s each on 16 vCPUs (AMD EPYC)."]}